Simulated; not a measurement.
{"formula": "Cs2NaGdP2", "space_group": "Ibam", "property": "magnetic ordering temperature, exchange couplings and magnons", "method": {"name": "r²SCAN+rVV10 fit to collinear orders' energies, with a classical Monte Carlo", "program": "The DFT code and UppASD 6.0.2", "known_error": "Our tests had too few crystals with such spins to give its error."}, "notes": ["These values belong to the calculated collinear order, which may well not be the real one, and another order would have others.", "The couplings are from the energies of collinear orders, with the relaxed crystal held. 12 runs were made, in cells of up to 24 atoms. The k-meshes have 15 to 32 points.", "The Curie–Weiss temperature is much rougher than an ordering temperature, and can have the wrong sign where couplings compete.", "A coupling's neighbours are the number of such pairs that an atom of its first site has, on average.", "With the same couplings, quantum spins S would have mean-field and Curie–Weiss temperatures (S + 1)/S times as large as these classical ones.", "The model leaves out the spins' dipolar energy, which matters where they order at a few kelvin.", "The remaining notes are on the crystal's structure and ground state.", "The gap in r²SCAN+rVV10 is typically 20 to 30% too narrow, by our tests.", "r²SCAN+rVV10 can choose the wrong magnetic order, or give one to a crystal that really has none."], "caution": "Some of these results are doubtful; see the notes after them.", "values": {"curie_temperature_K": null, "mean_field_temperature_K": 10.0, "curie_weiss_temperature_K": 10.0, "model_keeps_the_order": true, "magnon_bandwidth_meV": 1.5, "mean_spins_with_what_they_induce_μB": {"Gd": 7.0}, "chief_couplings": [{"pair": "Gd–Gd", "distance_Å": 3.55, "neighbours": 2, "J_meV": 1.29}]}, "structure": {"cell": {"a": 7.077, "b": 15.966, "c": 7.101}, "sites": [["Cs", "8j", 0.2053, 0.1839, 0], ["Na", "4a", 0, 0, 0.25], ["Gd", "4b", 0.5, 0, 0.25], ["P", "8j", 0.2237, 0.4107, 0]], "relaxed_in": "r²SCAN+rVV10", "starting_structure": "a calculated one, made by putting other elements into a structure from the Materials Project or the Crystallography Open Database and relaxing it with the learned potential PET-OMat"}, "ground_state": {"method": "r²SCAN+rVV10", "program": "dft", "energy_above_hull_meV_per_atom": 0, "magnetic_order": "ferromagnetic", "kind_of_order_is_decided_in_this_method": false}, "notes_on_the_results": {"notes": ["They are fitted to E = −Σ J e·e over pairs of unit vectors, so a positive J favours parallel spins. There are 4 couplings, out to 8.7 Å, which take in those of longer bonds. Of the couplings, 3 are too small to tell from none, and taken as none. The fit misses the energies by 0.08 meV per spin, where those energies span 2.7 meV per spin. So large a misfit could hide weak couplings that matter, so the results are rough.", "All of one atom's couplings add up to: Gd +2.58 meV.", "In the model this order is stable against every small turn, so no spiral, canting or other order lies lower.", "In a classical Monte Carlo (UppASD) it orders at 0.31 K, against 10.0 K in mean field. Its couplings of over a twentieth of the strongest join the spins only into chains. The Monte Carlo's figure then rests on what little holds the order together, and on the shape of the sample that was simulated, so it isn't given as a value. Whether and where the real crystal orders would also depend on quantum fluctuations and on the anisotropy, which is left out.", "The magnons are from linear spin-wave theory without anisotropy, and some spins twist almost freely, at least in one direction, so no stiffness is given for the long waves.", "The remaining notes are on the crystal's structure and ground state.", "The magnetic order is undecided, since the lowest states are too close to rank with confidence.", "The gap depends on the order: in r²SCAN+rVV10 and on the same k-points, another state, with opposed spins and no net moment, has a gap that is 0.16 eV wider."]}, "run_times": {"this_property": ["r²SCAN+rVV10 single point, 2 runs (12 atoms, 32 k-points, spin-polarised): 23 to 59 s each on 4 vCPUs (Intel Xeon).", "r²SCAN+rVV10 single point, 10 runs (24 atoms, spin-polarised): from 9 s to 19 s (both of those: 18 k-points) on 16 vCPUs (Intel Xeon), summing to 2.4 min.", "UppASD, classical Heisenberg Monte Carlo temperature scan with the model's ground state and spin waves (2 spins and 2 couplings per cell, supercells of some thousands of spins): 23 s on 16 vCPUs (AMD EPYC).", "Together these used 50 vCPU-minutes."]}}